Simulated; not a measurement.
{"formula": "C4H4CdN4O6", "space_group": "P2_1/c", "property": "refractive index and optical absorption", "method": {"name": "r²SCAN+rVV10 by independent particles, moved to HSE06's gap, without excitons, local fields, phonons or spin–orbit coupling", "program": "dft", "known_error": "In our tests on 54 crystals with direct gaps over 1.2 eV, it missed the refractive index measured below the gap by 3% on average, while Abbe numbers were about a quarter too high, and absorption near the edge was often only half the measured."}, "notes": ["Local fields would lower the index and the absorption most for light polarised perpendicular to its layers. In our tests on four layered semiconductors, that index less the one within the layers was 0.2 to 0.6 too high, so a large birefringence may be half the real one, and a small one many times too small or of the wrong sign.", "The remaining notes are on the crystal's structure and ground state.", "The gap in r²SCAN+rVV10 is typically 20 to 30% too narrow, by our tests."], "caution": "Some of these results are doubtful; see the notes after them.", "structure": {"cell": {"a": 7.049, "b": 9.264, "c": 14.266, "beta": 118.25}, "sites": [["Cd", "4e", 0.1423, 0.0656, 0.2844], ["C", "4e", 0.1212, 0.0534, 0.5976], ["C", "4e", 0.1335, 0.0357, 0.9619], ["C", "4e", 0.1739, 0.0756, 0.5165], ["C", "4e", 0.1836, 0.0659, 0.0663], ["O", "4e", 0.023, 0.7025, 0.7494], ["O", "4e", 0.2657, 0.6287, 0.3101], ["O", "4e", 0.2695, 0.7446, 0.5905], ["O", "4e", 0.3615, 0.6458, 0.8255], ["O", "4e", 0.4218, 0.1937, 0.278], ["O", "4e", 0.4778, 0.1683, 0.4398], ["N", "4e", 0.0495, 0.0303, 0.1043], ["N", "4e", 0.0531, 0.0222, 0.4191], ["N", "4e", 0.2211, 0.7412, 0.7959], ["N", "4e", 0.4521, 0.7075, 0.1228], ["H", "4e", 0.2217, 0.0972, 0.6762], ["H", "4e", 0.2431, 0.0652, 0.9316], ["H", "4e", 0.3165, 0.1354, 0.5311], ["H", "4e", 0.3346, 0.1172, 0.12]], "relaxed_in": "r²SCAN+rVV10", "starting_structure": "a measured one from the Crystallography Open Database"}, "values": {"refractive_index_at_long_wavelengths": 1.71, "electronic_permittivity": 2.92, "refractive_index_at_589_nm": 1.74, "refractive_index_at_589_nm_by_polarisation": {"along b": 1.66, "along c": 1.74, "perpendicular to the bc plane": 1.81}, "birefringence_at_long_wavelengths": 0.141, "birefringence_at_589_nm": 0.152, "abbe_number": 33, "onset_of_direct_absorption_at_1_per_μm_eV": 4.89, "onset_above_band_gap_eV": 0.62, "onset_of_direct_absorption_at_10_per_μm_eV": 5.11, "direct_absorption_at_589_nm_per_μm": 0, "efficiency_of_an_ideal_solar_cell_0.5_μm_thick_by_direct_absorption_percent": 0.0}, "ground_state": {"method": "r²SCAN+rVV10", "program": "dft", "energy_above_hull_meV_per_atom": 601, "magnetic_order": "none"}, "notes_on_the_results": {"notes": ["Every transition is moved up by 1.39 eV, which makes the least direct gap 4.26 eV, as in HSE06. That is also its band gap.", "The transition across r²SCAN+rVV10's least direct gap, at Γ, is weak: its Kane energy 2|p|²/m is 0.01 eV, as a mean over polarisations. That is summed over the 2 transitions within about 0.03 eV of the lowest. The first transition at that point whose mean Kane energy is 1 eV or more lies 1.33 eV higher.", "Direct absorption that is under 1 per μm, but can still matter in a thick piece, begins at the least direct gap of 4.26 eV.", "Some polarisation reaches 1 per μm at 4.59 eV, but from 4.63 to 4.83 eV none does, and only at 5.07 eV do they all. The first polarisation lies along b and the last at 48° from c, 90° apart. In between, the strongest absorption falls back to 0.00 per μm, at 4.77 eV.", "Up to 11 eV, the mean ε₂, smoothed by 0.1 eV, has peaks of 2.3 at 5.6 eV, 7.8 at 7.1 eV and 1.8 at 9.1 eV.", "A weaker band lies below the main absorption, and the onset at 1 per μm may be either's.", "The onsets share the error of HSE06's gap. In our tests on crystals other than halides to which it gave 4 to 6 eV, HSE06 missed 14 measured band gaps by 0.4 eV on average, nearly always too narrow, and 28 edges of absorption by as much, either way."]}, "run_times": {"this_property": ["HSE06 single point with band energies (76 atoms, 12 k-points, bands at 9 k-points): 60 s on 32 vCPUs (AMD EPYC).", "r²SCAN+rVV10 single point with independent-particle optics (76 atoms, 24 k-points, 12-point k-mesh for the optics, 384 bands, k·p interpolation between the k-points): 66 s on 16 vCPUs (AMD EPYC).", "r²SCAN+rVV10 single point with independent-particle optics (76 atoms, 24 k-points, 1 k-point for the optics, 109 empty bands): 47 s on 16 vCPUs (AMD EPYC).", "Together these used 62 vCPU-minutes."]}}